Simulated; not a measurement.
{"formula": "Cs4PbU3S12", "space_group": "Im-3m", "property": "spin–orbit splittings at the band edges", "method": {"name": "r²SCAN with spin–orbit coupling", "program": "dft", "known_error": "In our tests on 11 semiconductors with no atom heavier than tellurium, r²SCAN's split-off energies were typically 5% under the measured ones (in Carrier and Wei, arXiv:cond-mat/0403409), while its gaps are usually too narrow, and its spin splittings have had only one test against measurement (Sakano et al., arXiv:1205.3005)."}, "notes": ["The bands, and so the gap, were made self-consistent with spin–orbit coupling, with no atom moved.", "The crystal has an inversion, which with time reversal keeps every level twofold, so no band's spins are split.", "The remaining notes are on the crystal's structure and ground state.", "The ground state's two gaps alone don't show whether spin–orbit coupling has inverted the bands.", "Without spin–orbit coupling, the gap in r²SCAN+rVV10 of a compound of Pb, Bi or Po can be far wider than the real one, as it is in PbTe and Bi₂Te₃.", "With spin–orbit coupling a gap in r²SCAN+rVV10 is usually too narrow, unless the bands are inverted, so it needn't be nearer the real one than the gap without."], "caution": "Some of these results are doubtful; see the notes after them.", "structure": {"cell": {"a": 10.493}, "sites": [["Cs", "8c", 0.25, 0.25, 0.25], ["Pb", "2a", 0, 0, 0], ["U", "6b", 0, 0.5, 0.5], ["S", "12d", 0.25, 0, 0.5], ["S", "12e", 0.2687, 0, 0]], "relaxed_in": "r²SCAN+rVV10", "starting_structure": "a calculated one from the Alexandria database"}, "values": {"r²SCAN_gap_without_the_coupling_eV": 0.69, "r²SCAN_gap_with_the_coupling_eV": 0.36, "valence_top_at": "H", "conduction_bottom_at": "Γ", "valence_split_off_energy_eV": 0.045, "valence_spin_splitting_meV": 0, "valence_spin_splitting_coefficient_α_eV_Å": 0, "conduction_spin_splitting_meV": 0, "conduction_spin_splitting_coefficient_α_eV_Å": 0}, "ground_state": {"method": "r²SCAN+rVV10", "program": "dft", "energy_above_hull_meV_per_atom": 28, "magnetic_order": "none"}, "notes_on_the_results": {"notes": ["In so narrow a gap the coupling may have inverted the bands, which this calculation doesn't check.", "Without the coupling, the valence edge at H is a threefold level. With it, the edge there is fourfold, counting spins, and a twofold level lies 45 meV lower, which is the split-off energy.", "Without the coupling, the conduction edge at Γ is a threefold level. With it, the second pair of levels there lies 154 meV higher than the first, and the third 154 meV higher. The closest fit to one threefold level has a split-off energy of 154 meV. That doesn't count as a value, since without the coupling another level lies only 118 meV beyond it, and may be among those pairs."]}, "run_times": {"this_property": ["r²SCAN single point, 2 runs (20 atoms): 10 s (3×3×3 k-mesh) and 32 s (4×4×4 k-mesh) on 4 vCPUs (Intel Xeon).", "r²SCAN single point with band energies (20 atoms, 4×4×4 k-mesh, bands at 19 k-points): 6 s on 16 vCPUs (AMD EPYC).", "r²SCAN single point with band energies (20 atoms, 4×4×4 k-mesh, bands at 4 k-points): 19 s on 4 vCPUs (Intel Xeon).", "r²SCAN+SOC single point with band energies (20 atoms, 3×3×3 k-mesh, with a search for the band edges over many further k-points): 26 s on 16 vCPUs (Intel Xeon).", "Together these used 13 vCPU-minutes."]}}